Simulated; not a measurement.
{"formula": "MgB2", "space_group": "P6/mmm", "property": "relaxed structure and ground state", "method": {"name": "r²SCAN0", "program": "dft", "in_general": "The crystal is relaxed with density functional theory in a plane-wave PAW code, using r²SCAN0, a hybrid of r²SCAN with a quarter of exact exchange, with spin. DFT starts from a learned potential's guess (PET-MAD or PET-OMat) where that lies near the starting structure, and from the starting structure too where the guess goes far. A few collinear magnetic orders are tried wherever a moment survives, and the relaxation keeps the starting symmetry unless such an order lowers it. All this is at 0 K, for perfectly ordered crystals, without zero-point energy, spin–orbit coupling, a Hubbard U or long-range dispersion forces. Here r²SCAN relaxes each crystal first and searches its magnetic orders. r²SCAN0 then relaxes it again on a coarser k-mesh, and its energy is corrected to the usual mesh by the change that r²SCAN shows between the two. In HSE06, where we tested it, that leaves an error of about 2 meV per atom in an insulator, and up to 20 in a metal. Where both functionals give a crystal no moments and a gap of over 0.15 eV, and r²SCAN shows that the coarser mesh displaces its structure, that is corrected in the same way."}, "notes": ["r²SCAN0 began from r²SCAN's result, and ran on a coarser k-mesh. Its energy is corrected to the usual mesh by the change that r²SCAN shows between the two, which in a metal leaves it uncertain by 5 to 20 meV per atom."], "structure": {"cell": {"a": 3.07, "c": 3.485}, "sites": [["Mg", "1a", 0, 0, 0], ["B", "2d", "1/3", "2/3", 0.5]], "relaxed_in": "r²SCAN0", "starting_structure": "a measured one from the Crystallography Open Database", "before_relaxation": {"space_group": "P6/mmm", "cell": {"a": 3.085, "c": 3.523}, "sites": [["Mg", "1a", 0, 0, 0], ["B", "2d", "1/3", "2/3", 0.5]]}}, "values": {"volume_Å3_per_atom": 9.48, "density_g_per_cm3": 2.68, "formation_energy_eV_per_atom": -0.146, "band_gap_eV": 0.0, "magnetic_order": "none"}, "measured": ["Measured at an unlisted temperature: a = 3.085 Å and c = 3.523 Å (J. Appl. Chem. USSR, engl. trans. 44, 970, 1971; COD 1000026). The relaxed volume is 2.0% smaller."], "notes_on_the_results": {"notes": ["Relaxed MgB₂: space group P6/mmm, 3 atoms in the primitive cell, 9.48 Å³ per atom, 2.68 g/cm³", "Neighbours: Mg has 12 B at 2.49 Å and 6 Mg at 3.07 Å. B has 3 B at 1.77 Å and 6 Mg at 2.49 Å.", "Formation energy: −0.146 eV per atom, from hcp Mg (space group P6_3/mmc) and α-rhombohedral B (space group R-3m).", "Magnetism: no moments.", "r²SCAN had relaxed the crystal to 9.55 Å³ per atom.", "Band gap (r²SCAN0): none, so it is a metal."]}, "run_times": {"this_calculation": ["r²SCAN single point, 5 runs (3 atoms): from 1 s (1,440 k-points, light settings) to 3 s (9,196 k-points) on 4 vCPUs (Intel Xeon), summing to 9 s.", "r²SCAN relaxation (3 atoms, 1,584 k-points, 5 steps): 4 s on 4 vCPUs (Intel Xeon).", "r²SCAN relaxation (3 atoms, 9,196 k-points, 5 steps): 31 s on 16 vCPUs (Intel Xeon).", "r²SCAN0 relaxation (3 atoms, 900 k-points, 5 steps): 40 s on 16 vCPUs (Intel Xeon).", "Together these used 20 vCPU-minutes."]}}